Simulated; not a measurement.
{"material": "amorphous Ge₄₉Sb₁₅S₃₆", "family": "infrared chalcogenide glasses", "design": {"base": "Ge", "second": "Sb", "second_percent": 15, "third": "S", "third_percent": 36, "fourth": null, "fourth_percent": 0}, "nominal_atomic_percent": {"Ge": 49.0, "S": 36.0, "Sb": 15.0}, "method": "One cell of this glass, which learned potentials quenched from the melt and DFT then relaxed. One cell's values scatter about the glass's. The melts were cooled under a load, which was chosen to bring six trial glasses near their measured densities. So fast a quench leaves more disorder than a real glass has, and the composition may really crystallise or unmix. VASP then calculated the cells in r²SCAN+rVV10 at one k-point, without spin. A cell counts as relaxed if no force is over 0.15 eV/Å. A learned potential proposes how the ions follow a strain or a field, and directions in which it slides are pinned. That can leave one cell's modulus a fifth too high. The moduli are Voigt's averages, an upper bound. Neighbours are counted within 0.4 Å of the sum of their covalent radii but not across four-membered rings, and their means are over the atoms. The mean bond length averages each kind of bond's median. The formation energy is from the elements' crystals and molecules, whose runs had their own cutoff and k-meshes, with no correction. The electrons' responses are plain r²SCAN's. The spectrum is of independent electrons on a finer mesh, with the empty bands raised by HSE06's shift. Tauc's line is fitted where α is 100,000 to 400,000 per cm. The index is at 1550 nm, from that spectrum alone. The index leaves out the defects' absorption, below the Tauc gap or under 0.25 eV in r²SCAN. A nearly gapless cell's index can be a fifth from the others'.", "check_against_measurements": {"summary": "Against measurements on chalcogenide films and glasses, this method's mean error, and its root-mean-square error in a change, were: density 3% low and 4% (32 cases, and 1 with no value); Young's modulus 14% low and 20% (32 cases); index 7% high and 11% (18 cases); dielectric constant κ 4% high and 24% (8 cases, and 2 with no value); Tauc gap 22% low and 29% (27 cases). Over amorphous materials of all sorts, they were 1% high and 2% for 50 bond lengths, and 1% high and 13% for 53 coordination numbers. Between like materials the Tauc gap did no better than predicting no change. There were too few cases to judge dielectric constant κ. No formation energy or thermal conductivity was compared.", "properties": {"density": {"bar": "met", "least_change_taken_as_resolved": "10%"}, "Young's modulus": {"bar": "missed, with an error in a change of 20%, against a bar of 13% and 44% for predicting no change", "least_change_taken_as_resolved": "22%"}, "refractive index": {"bar": "missed, with an error in a change of 11%, against a bar of 3.5% and 22% for predicting no change", "least_change_taken_as_resolved": "13%"}, "mean bond length": {"bar": "missed, with an error in a change of 2.7% among films, against a bar of 2% and 22% for predicting no change", "least_change_taken_as_resolved": "4%"}, "mean coordination number": {"bar": "missed, with an error in a change of 13% (15% among films), against a bar of 10% and 69% for predicting no change", "least_change_taken_as_resolved": "17%"}}, "failed": {"Tauc gap, between like materials": "an error in a change of 29%, against a bar of 9% and 24% for predicting no change"}}, "atoms_in_the_cell": {"Ge": 48, "S": 35, "Sb": 14}, "density_g_per_cm3": 4.472, "youngs_modulus_gpa": 48.306, "mean_coordination": 3.134, "mean_bond_length_angstrom": 2.479, "formation_energy_ev_per_atom": -0.057, "bulk_modulus_gpa": 34.87, "shear_modulus_gpa": 19.032, "failures": [], "structure_from_the_learned_potential": {"cubic_cell_side_angstrom": 13.373, "positions_angstrom": {"Ge": [[3.187, 11.84, 12.666], [8.451, 7.029, 3.111], [0.103, 10.67, 9.199], [9.441, 2.072, 12.024], [9.445, 1.831, 8.473], [11.985, 4.065, 1.286], [12.763, 9.602, 2.688], [3.667, 3.988, 7.736], [0.911, 11.445, 11.661], [10.574, 4.591, 4.422], [5.585, 5.014, 4.952], [2.522, 1.108, 5.286], [7.647, 8.237, 5.159], [1.028, 11.44, 2.962], [7.507, 6.639, 9.82], [2.074, 4.79, 3.189], [8.123, 4.06, 9.302], [2.792, 3.094, 9.855], [1.695, 6.263, 1.008], [10.007, 11.831, 5.838], [4.469, 11.328, 5.989], [13.106, 7.968, 4.586], [12.101, 1.544, 8.071], [7.078, 10.551, 11.798], [7.542, 0.71, 3.591], [1.03, 0.516, 7.341], [4.611, 10.247, 11.441], [6.057, 1.128, 7.478], [1.991, 11.109, 5.308], [11.532, 7.674, 6.571], [12.592, 12.587, 13.115], [5.485, 11.023, 8.303], [3.353, 8.386, 3.711], [7.197, 8.354, 13.107], [4.684, 4.194, 11.158], [11.865, 1.374, 12.201], [4.177, 7.967, 12.071], [7.166, 4.906, 2.938], [10.2, 5.785, 12.371], [5.053, 6.478, 10.262], [11.41, 13.196, 3.224], [10.267, 10.135, 10.261], [1.799, 7.386, 12.054], [1.325, 6.697, 9.645], [6.072, 3.334, 1.182], [8.596, 11.681, 2.019], [0.115, 0.108, 1.937], [12.887, 8.225, 8.733]], "S": [[9.572, 0.514, 2.059], [8.693, 8.57, 1.466], [8.586, 3.586, 4.115], [9.087, 0.525, 10.257], [4.985, 2.47, 2.958], [12.937, 1.181, 10.215], [11.175, 8.037, 10.2], [0.532, 11.642, 6.996], [11.378, 11.465, 8.86], [10.96, 10.923, 3.611], [11.149, 0.525, 5.295], [12.783, 6.134, 1.004], [4.338, 4.302, 0.024], [6.563, 2.993, 10.853], [6.718, 6.556, 6.325], [9.848, 4.236, 0.75], [3.76, 9.968, 9.327], [6.479, 12.894, 1.721], [7.811, 6.291, 12.155], [10.632, 6.607, 3.401], [1.956, 8.445, 1.918], [10.058, 4.007, 10.713], [4.838, 0.229, 5.612], [8.172, 0.788, 6.827], [12.083, 3.232, 3.355], [3.905, 6.201, 3.68], [2.769, 3.316, 5.741], [7.964, 11.837, 4.411], [0.448, 9.264, 12.485], [1.838, 8.808, 5.536], [5.864, 3.362, 7.373], [9.565, 8.882, 6.398], [5.249, 7.763, 0.691], [13.261, 2.839, 13.313], [0.481, 5.878, 4.546]], "Sb": [[3.58, 6.712, 8.059], [10.298, 11.225, 12.787], [3.489, 11.657, 1.995], [5.635, 10.013, 3.927], [13.181, 3.906, 7.339], [3.698, 1.087, 12.734], [0.364, 4.259, 10.133], [2.916, 1.2, 2.218], [10.646, 5.172, 7.06], [6.686, 1.093, 13.068], [5.416, 13.318, 9.711], [2.515, 0.438, 9.687], [7.754, 9.514, 9.417], [11.501, 8.758, 0.311]]}}, "structure_relaxed_by_dft": {"cubic_cell_side_angstrom": 13.284, "positions_angstrom": {"Ge": [[3.032, 11.772, 12.755], [8.474, 6.999, 3.149], [0.119, 10.502, 9.212], [9.287, 2.069, 11.99], [9.458, 1.747, 8.415], [11.846, 3.916, 1.298], [13.038, 9.179, 2.536], [3.618, 3.939, 7.548], [0.848, 11.251, 11.642], [10.473, 4.496, 4.416], [5.502, 5.137, 4.946], [2.386, 1.021, 5.252], [7.815, 8.195, 5.225], [0.997, 11.225, 3.081], [7.486, 6.722, 9.695], [2.081, 4.649, 3.069], [8.24, 4.09, 9.057], [2.805, 3.066, 9.712], [1.566, 6.021, 0.848], [10.128, 11.719, 5.673], [4.572, 11.174, 5.91], [13.106, 7.76, 4.587], [12.124, 1.406, 8.079], [6.997, 10.657, 11.876], [6.784, 1.157, 3.604], [1.242, 0.471, 7.5], [4.505, 10.268, 11.507], [6.11, 1.144, 7.337], [2.03, 10.855, 5.366], [11.557, 7.559, 6.545], [12.405, 12.382, 13.014], [5.393, 11.028, 8.321], [3.421, 8.394, 3.425], [7.167, 8.387, 13.095], [4.639, 4.238, 10.965], [11.697, 1.292, 12.189], [4.128, 7.917, 11.988], [7.048, 5.009, 2.913], [10.073, 5.767, 12.345], [5.024, 6.514, 10.119], [11.367, 0.006, 3.204], [10.126, 9.998, 10.128], [1.786, 7.25, 11.9], [1.338, 6.548, 9.541], [6.072, 3.502, 0.999], [8.561, 11.957, 2.003], [0.177, 13.213, 1.93], [12.803, 8.068, 8.718]], "S": [[9.568, 0.774, 2.101], [8.636, 8.664, 1.608], [8.388, 3.67, 4.204], [9.065, 0.434, 10.192], [5.023, 2.699, 2.888], [12.866, 1.035, 10.258], [10.913, 7.831, 9.967], [0.623, 11.513, 7.071], [11.32, 11.324, 8.792], [10.945, 11.034, 3.533], [11.258, 0.579, 5.339], [12.591, 5.968, 0.873], [4.177, 4.28, 13.202], [6.571, 3.111, 10.708], [6.56, 6.778, 6.389], [9.705, 4.11, 0.758], [3.639, 10.067, 9.351], [6.397, 13.072, 1.676], [7.705, 6.337, 12.088], [10.639, 6.518, 3.415], [1.8, 8.251, 1.707], [10.016, 4.004, 10.647], [4.843, 0.207, 5.523], [8.203, 0.758, 6.688], [11.978, 3.12, 3.378], [3.842, 6.157, 3.421], [2.772, 3.244, 5.548], [7.822, 11.902, 4.34], [0.216, 9.027, 12.122], [1.897, 8.57, 5.46], [5.833, 3.359, 7.122], [9.693, 8.909, 6.408], [5.204, 7.695, 0.708], [13.178, 2.615, 0.082], [0.506, 5.657, 4.533]], "Sb": [[3.519, 6.696, 7.923], [10.048, 11.076, 12.714], [3.472, 11.471, 2.158], [6.198, 10.073, 4.026], [13.121, 3.838, 7.362], [3.409, 1.163, 12.741], [0.357, 4.137, 10.157], [2.669, 1.102, 2.342], [10.59, 5.093, 7.043], [6.44, 1.172, 12.823], [5.691, 0.06, 9.669], [2.783, 0.407, 9.85], [7.52, 9.556, 9.466], [11.317, 8.659, 0.364]]}}, "run_times": ["melt and quench on a learned NEP in LAMMPS, and an anneal on PET-MAD-S 1.6, 6 runs (97 to 103 atoms): 813 to 1,498 s each on 4 vCPUs (AMD EPYC, Intel Xeon).", "r²SCAN+rVV10 relaxation in VASP, 6 runs (97 to 103 atoms): 538 to 1,051 s each on 16 vCPUs (AMD EPYC).", "r²SCAN response to a field in VASP, with no result, 2 runs: 141 to 2,929 s each on 16 vCPUs (AMD EPYC, Intel Xeon).", "r²SCAN+rVV10 elastic constants in VASP, 6 runs (97 to 103 atoms): 567 to 1,402 s each on 16 vCPUs (AMD EPYC, Intel Xeon).", "HSE06 levels in VASP, 4 runs (97 to 103 atoms): 160 to 180 s each on 16 vCPUs (AMD EPYC).", "r²SCAN optical spectrum in VASP, 4 runs (97 to 103 atoms): 353 to 714 s each on 16 vCPUs (AMD EPYC, Intel Xeon).", "r²SCAN response to a field in VASP, 2 runs (103 atoms): 1,772 to 3,643 s each on 16 vCPUs (AMD EPYC, Intel Xeon).", "r²SCAN+rVV10 force constants in VASP, 2 runs (103 atoms): 674 to 685 s each on 16 vCPUs (AMD EPYC, Intel Xeon)."]}